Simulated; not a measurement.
{"material": "amorphous C₉₂H₈ at 2.857 g/cm³", "family": "covalent amorphous films", "design": {"base": "C", "second": "H", "second_percent": 8, "third": null, "third_percent": 0, "fourth": null, "fourth_percent": 0, "packing": 86}, "nominal_atomic_percent": {"C": 92.0, "H": 8.0}, "method": "One cell of this glass, which learned potentials quenched from the melt and DFT then relaxed. One cell's values scatter about the glass's. Springs hindered gas molecules from forming while it was hot, and where there is Si they also hinder any O from bonding to C or H. The density is an input. So fast a quench leaves far more dangling bonds than a real film has, and the composition may really crystallise or unmix. VASP then calculated the cells in r²SCAN+rVV10 at one k-point, without spin. A cell counts as relaxed if no force is over 0.15 eV/Å. A learned potential proposes how the ions follow a strain or a field, and directions in which it slides are pinned. That can leave one cell's modulus a fifth too high. The moduli are Voigt's averages, an upper bound. Neighbours are counted within 0.4 Å of the sum of their covalent radii but not across four-membered rings, and their means are over the atoms other than hydrogen. The mean bond length averages each kind of bond's median, and leaves out bonds to hydrogen. The formation energy is from the elements' crystals and molecules, whose runs had their own cutoff and k-meshes, with no correction. The electrons' responses are plain r²SCAN's. The spectrum is of independent electrons on a finer mesh, with the empty bands raised by HSE06's shift. The index is at 633 nm, from ε∞ in a finite field, with that spectrum's dispersion. A defect's absorption can pull a cell's index below √ε∞.", "check_against_measurements": {"summary": "Against measurements on deposited films, at their measured densities, this method's mean error, and its root-mean-square error in a change, were: Young's modulus 15% high and 31% (9 cases, and 4 with no value); index 31% high and 76% (10 cases, and 7 with no value); dielectric constant κ 4% low and 23% (13 cases, and 1 with no value). Over amorphous materials of all sorts, they were 1% high and 2% for 50 bond lengths, and 1% high and 13% for 53 coordination numbers. The index did no better than predicting no change. No formation energy or thermal conductivity was compared.", "properties": {"Young's modulus": {"bar": "missed, with an error in a change of 31%, against a bar of 22% and 143% for predicting no change", "least_change_taken_as_resolved": "37%"}, "dielectric constant κ": {"bar": "missed, with an error in a change of 23%, against a bar of 15% and 40% for predicting no change", "least_change_taken_as_resolved": "27%"}, "mean bond length": {"bar": "missed, with an error in a change of 2.7% among films, against a bar of 2% and 22% for predicting no change", "least_change_taken_as_resolved": "4%"}, "mean coordination number": {"bar": "missed, with an error in a change of 13% (15% among films), against a bar of 10% and 69% for predicting no change", "least_change_taken_as_resolved": "17%"}}, "failed": {"refractive index": "an error in a change of 76%, against a bar of 3.5% and 18% for predicting no change"}}, "atoms_in_the_cell": {"C": 97, "H": 8}, "density_g_per_cm3": 2.857, "youngs_modulus_gpa": 589.086, "mean_coordination": 3.711, "mean_bond_length_angstrom": 1.536, "formation_energy_ev_per_atom": 0.544, "pressure_gpa": 3.565, "bulk_modulus_gpa": 296.04, "shear_modulus_gpa": 252.101, "failures": [], "structure_from_the_learned_potential": {"cubic_cell_side_angstrom": 8.802, "positions_angstrom": {"C": [[8.295, 2.65, 2.025], [8.458, 3.493, 4.217], [0.673, 5.652, 0.755], [7.544, 6.693, 7.396], [2.27, 0.743, 4.091], [0.1, 4.339, 0.193], [3.332, 3.447, 3.617], [0.452, 8.715, 7.291], [3.82, 1.138, 4.239], [1.34, 1.84, 0.511], [5.835, 0.804, 7.135], [7.073, 8.415, 3.903], [0.163, 7.17, 7.392], [4.466, 0.722, 0.404], [2.981, 8.037, 7.359], [6.301, 6.434, 5.388], [2.469, 6.605, 7.67], [8.367, 7.832, 1.557], [1.301, 2.246, 6.19], [7.184, 8.348, 0.53], [1.556, 0.831, 5.351], [6.043, 6.37, 1.874], [5.396, 6.895, 8.156], [2.785, 7.64, 2.441], [4.704, 4.09, 7.863], [0.912, 8.118, 0.7], [7.371, 4.582, 0.082], [5.449, 7.963, 7.079], [7.274, 1.277, 7.455], [5.504, 5.378, 7.468], [5.371, 3.016, 8.404], [4.772, 1.641, 8.001], [5.389, 5.362, 5.942], [7.183, 8.628, 5.512], [2.313, 1.546, 6.933], [2.48, 7.167, 4.771], [4.65, 0.199, 5.124], [0.725, 5.564, 4.803], [5.546, 2.997, 4.75], [7.256, 2.04, 1.096], [1.62, 3.857, 1.986], [5.868, 0.044, 1.121], [8.06, 3.958, 3.009], [2.424, 4.23, 6.676], [3.97, 5.675, 5.581], [2.792, 6.176, 2.007], [0.204, 1.446, 5.554], [0.017, 1.463, 3.031], [6.011, 4.009, 5.58], [4.266, 8.045, 2.791], [6.191, 7.065, 4.09], [6.537, 6.117, 3.054], [3.514, 2.134, 7.285], [2.162, 3.04, 2.996], [2.275, 1.17, 1.597], [1.983, 7.997, 3.713], [5.968, 0.785, 5.598], [1.825, 6.174, 5.36], [8.236, 2.039, 4.389], [7.243, 2.753, 7.455], [4.397, 7.145, 0.485], [2.299, 8.483, 1.241], [7.792, 0.857, 0.035], [1.875, 0.159, 6.772], [2.622, 5.642, 6.458], [7.031, 5.072, 7.492], [1.724, 5.207, 1.748], [6.457, 1.826, 4.53], [5.189, 7.603, 1.667], [6.115, 0.969, 3.293], [7.06, 3.85, 6.592], [0.47, 4.246, 5.11], [6.83, 7.026, 8.628], [0.611, 3.143, 1.118], [1.643, 1.6, 2.994], [3.87, 7.066, 5.167], [1.397, 3.612, 5.98], [4.438, 0.756, 2.921], [0.538, 7.641, 3.595], [6.773, 3.146, 0.064], [7.026, 5.947, 0.829], [7.967, 5.577, 2.903], [0.12, 6.31, 3.817], [0.461, 0.589, 8.726], [4.183, 2.641, 4.34], [3.495, 3.546, 7.254], [6.723, 7.412, 6.3], [4.169, 8.065, 6.308], [6.379, 1.183, 1.908], [8.361, 8.556, 2.98], [4.771, 7.68, 4.164], [3.854, 1.448, 1.627], [8.289, 6.252, 1.552], [3.741, 5.945, 1.079], [8.2, 0.592, 6.421], [1.082, 6.785, 8.529], [3.476, 8.349, 0.096]], "H": [[3.672, 5.05, 4.763], [3.691, 4.41, 3.283], [4.096, 2.506, 1.61], [3.918, 4.957, 0.691], [0.481, 4.169, 7.992], [3.122, 6.122, 8.355], [0.552, 6.815, 6.455], [1.986, 2.279, 8.59]]}}, "structure_relaxed_by_dft": {"cubic_cell_side_angstrom": 8.802, "positions_angstrom": {"C": [[8.312, 2.635, 2.006], [8.455, 3.478, 4.196], [0.671, 5.66, 0.763], [7.543, 6.673, 7.427], [2.275, 0.747, 4.107], [0.101, 4.341, 0.207], [3.322, 3.447, 3.65], [0.455, 8.703, 7.308], [3.809, 1.14, 4.239], [1.338, 1.841, 0.503], [5.847, 0.8, 7.1], [7.588, 8.093, 4.17], [0.164, 7.153, 7.406], [4.454, 0.725, 0.384], [2.991, 8.04, 7.346], [6.33, 6.366, 5.429], [2.483, 6.601, 7.655], [8.317, 7.851, 1.545], [1.254, 2.262, 6.23], [7.15, 8.37, 0.527], [1.557, 0.812, 5.364], [6.036, 6.402, 1.895], [5.385, 6.896, 8.165], [2.748, 7.661, 2.465], [4.701, 4.083, 7.864], [0.893, 8.118, 0.704], [7.359, 4.584, 0.102], [5.468, 7.95, 7.062], [7.27, 1.277, 7.449], [5.492, 5.388, 7.495], [5.386, 3.002, 8.389], [4.768, 1.634, 7.971], [5.379, 5.361, 5.973], [7.258, 8.58, 5.564], [2.295, 1.543, 6.908], [2.507, 7.161, 4.761], [4.684, 0.181, 5.087], [0.707, 5.554, 4.777], [5.535, 2.995, 4.793], [7.307, 2.02, 1.051], [1.628, 3.856, 1.996], [5.808, 0.098, 1.086], [8.034, 3.917, 2.983], [2.425, 4.228, 6.663], [3.985, 5.67, 5.581], [2.781, 6.196, 2.035], [0.203, 1.434, 5.559], [0.025, 1.458, 3.024], [6.017, 4.007, 5.599], [4.274, 8.071, 2.801], [6.326, 7.007, 4.138], [6.574, 6.113, 3.05], [3.509, 2.129, 7.266], [2.149, 3.049, 3.025], [2.252, 1.176, 1.596], [1.957, 8.021, 3.756], [6.018, 0.752, 5.521], [1.831, 6.174, 5.332], [8.219, 2.02, 4.367], [7.25, 2.771, 7.445], [4.379, 7.154, 0.493], [2.28, 8.488, 1.247], [7.787, 0.871, 0.036], [1.875, 0.144, 6.768], [2.627, 5.639, 6.433], [7.03, 5.092, 7.516], [1.701, 5.22, 1.789], [6.45, 1.821, 4.467], [5.168, 7.632, 1.673], [5.887, 1.294, 3.104], [7.093, 3.872, 6.58], [0.443, 4.227, 5.116], [6.811, 7.039, 8.638], [0.628, 3.149, 1.117], [1.639, 1.599, 3.0], [3.912, 7.065, 5.16], [1.368, 3.62, 5.992], [4.411, 0.808, 2.906], [0.41, 7.664, 3.695], [6.785, 3.143, 0.067], [7.002, 5.955, 0.836], [7.974, 5.512, 2.858], [0.137, 6.198, 3.735], [0.457, 0.584, 8.724], [4.164, 2.646, 4.385], [3.499, 3.541, 7.24], [6.734, 7.385, 6.348], [4.188, 8.06, 6.287], [6.34, 1.257, 1.858], [8.375, 8.602, 2.913], [4.854, 7.711, 4.16], [3.793, 1.461, 1.608], [8.272, 6.255, 1.534], [3.723, 5.963, 1.106], [8.208, 0.579, 6.448], [1.092, 6.783, 8.539], [3.455, 8.356, 0.089]], "H": [[3.698, 5.047, 4.755], [3.697, 4.401, 3.296], [4.042, 2.52, 1.581], [3.872, 4.966, 0.704], [0.476, 4.181, 8.001], [3.168, 6.109, 8.304], [0.536, 6.784, 6.463], [1.995, 2.27, 8.579]]}}, "run_times": ["melt and quenches on learned NEPs in LAMMPS, and an anneal on PET-MAD-S 1.6, 6 runs (103 to 110 atoms): 6,040 to 6,527 s each on 4 vCPUs (AMD EPYC).", "r²SCAN+rVV10 relaxation in VASP, 5 runs (103 to 110 atoms): 605 to 707 s each on 16 vCPUs (AMD EPYC, Intel Xeon).", "r²SCAN response to a field in VASP, with no result: 50 s on 16 vCPUs (AMD EPYC).", "r²SCAN+rVV10 elastic constants in VASP, 5 runs (103 to 110 atoms): 485 to 989 s each on 16 vCPUs (AMD EPYC, Intel Xeon).", "HSE06 levels in VASP, 3 runs (103 to 110 atoms): 46 to 94 s each on 16 vCPUs (Intel Xeon).", "r²SCAN optical spectrum in VASP, 3 runs (103 to 110 atoms): 164 to 353 s each on 16 vCPUs (AMD EPYC, Intel Xeon).", "r²SCAN response to a field in VASP, 2 runs (103 to 110 atoms): 1,271 to 1,622 s each on 16 vCPUs (AMD EPYC).", "r²SCAN+rVV10 force constants in VASP (103 atoms): 457 s on 16 vCPUs (Intel Xeon).", "r²SCAN+rVV10 force constants in VASP, with no result: 314 s on 16 vCPUs (AMD EPYC)."]}